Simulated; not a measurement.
{"material": "amorphous SiO₂/largely crystalline HfO₂ with an oxide layer of 75% W and 25% Rb", "family": "dipole layers between amorphous silica and largely crystalline hafnia", "design": {"dopant": "W", "codopant": "Rb", "share": 25}, "added_cations_1e14_per_cm2": {"Rb": 1.81, "W": 5.44}, "method": "Learned potentials made this structure. NEP89 quenched the two films, and PET-MAD relaxed them, and then, with every mass set to 25 u, melted the middle of the stack at 5000 K, held it at 3200 K for 4.5 ps, cooled it to 1400 K in 9 ps and then to 100 K, and relaxed it. r²SCAN at 500 eV (PAW, Γ point, dipole correction) then relaxed it for up to 12 steps, towards 0.12 eV/Å. Atoms tagged 0 stayed where the potentials put them, and those tagged 2 moved as one body. The undoped stacks' and crystalline oxides' values were calculated beforehand in the DFT code, with the same PAW files. A threshold shift is the vacuum step of a blank, which is the same stack with a layer of HfO₂, less this stack's.", "check_against_measurements": "This method missed its check: for six elements, differences between mean shifts were 0.32 V off, where 0.25 was allowed and predicting no change gives 0.44. That supports a large change's direction, and not its size. The other quantities are unchecked. No measured shift was compared for Rb. No measured shift was compared for W.", "limits": "There is no silicon channel, gate metal or fixed charge, and the layer was put at the interface by hand. The potentials have no explicit long-range electrostatics. PET-MAD's energies favour large dipoles more than r²SCAN's do, so it probably exaggerates differences between layers. The slab's free faces can set its gap. The melt's height is fixed by an assumed volume for each oxide, which the added thickness mostly repeats.", "note": "This is one small glass. Its step scatters from glass to glass by 0.6 to 1.2 V, depending on the layer, so only the mean of many is a prediction. A state's shares are as the DFT code divides it among the atoms, and another division would give other shares.", "zero_of_the_shifts": "The blank only adds HfO₂ to HfO₂, which should shift nothing, yet its vacuum step lies 0.26 ± 0.05 V from that of the stack with no layer, for an unknown cause. So the zero of these shifts is unsure by about that much, and those from the blank were mostly more negative than the measured ones.", "threshold_shift_of_all_cells_V": {"mean": -0.943, "standard_error": 0.091, "cells": 125, "mean_from_the_stack_with_no_layer": -0.665}, "r2SCAN": {"vacuum_step_hafnia_less_silica_eV": -1.828, "slab_gap_eV": 1.433, "highest_filled_state_shares": {"O": 0.94, "Si": 0.05, "Hf": 0.0, "W": 0.0, "Rb": 0.01}, "lowest_empty_state_shares": {"O": 0.37, "Si": 0.01, "Hf": 0.0, "W": 0.61, "Rb": 0.0}, "threshold_shift_V": 0.004, "largest_force_left_eV_per_angstrom": 0.093, "dopants": {"Rb": {"effective_coordination_number": 4.33, "oxygen_bond_angstrom": 2.882, "share_of_its_oxygens_on_Si": 0.89, "share_of_its_oxygens_on_Hf": 0.11}, "W": {"effective_coordination_number": 4.43, "oxygen_bond_angstrom": 1.825, "share_of_its_oxygens_on_Si": 0.21, "share_of_its_oxygens_on_Hf": 0.46}}, "Si_O_Si_bridges": 44, "oxygens_on_one_Si": 8, "O_O_bonds": 0}, "structure_from_the_learned_potentials": {"cell_angstrom": [10.5, 10.5, 30.0], "elements": "O Si O O O O O O Si Si O O O Si O O O Si O O Si O O O Si Si O Si Si Si Si O O O O O O Si Si O Si O Si O O O O O Si Si O O O Si O O O Si O O Si O Si O O Si Si O O O O O Hf O O O Hf O O O O O O O O O Hf O Hf O O O O O O O Hf O O O O O Hf O Hf O O O Hf O Hf Hf Hf O O O Hf O Hf Hf O O O Hf Hf O Hf O Hf O O Hf O O O Hf O Hf Hf Hf O Hf O O W O O O O O W O Rb O O O O O Rb O W W O O O W O W O O O", "tags": "110000110001111101010001101100011000100010010101110001001001010101101000212111222211222212122122111221111212222212121111211221222122111112122111111111111111111111111111111", "positions_angstrom": [[0.28, 2.468, 10.031], [0.712, 1.269, 9.141], [7.84, 9.416, 5.496], [8.157, 5.403, 7.285], [1.144, 0.239, 5.742], [3.814, 4.537, 5.483], [7.367, 8.591, 9.852], [7.073, 0.738, 9.403], [5.002, 1.686, 6.018], [2.759, 5.348, 6.446], [5.724, 2.92, 5.272], [5.401, 0.144, 12.05], [4.967, 9.517, 9.864], [4.748, 9.232, 11.439], [9.318, 4.353, 12.236], [6.927, 5.452, 11.512], [7.448, 3.324, 8.793], [8.548, 5.303, 11.304], [1.737, 1.59, 7.864], [3.161, 9.292, 11.741], [8.158, 5.497, 5.657], [0.932, 2.723, 5.544], [3.029, 6.828, 5.864], [8.97, 5.158, 9.701], [8.596, 8.368, 10.866], [9.995, 9.21, 8.548], [9.93, 8.558, 10.015], [2.227, 0.127, 11.504], [6.322, 9.556, 6.062], [4.019, 7.942, 6.48], [8.679, 4.283, 8.335], [5.038, 5.783, 9.896], [8.829, 6.97, 11.724], [1.177, 5.092, 6.344], [6.14, 9.698, 7.68], [0.122, 8.522, 5.499], [7.448, 8.628, 14.663], [4.744, 5.787, 8.342], [5.435, 4.437, 5.726], [9.903, 0.354, 8.597], [4.627, 4.103, 13.518], [5.652, 0.36, 5.401], [0.051, 3.935, 6.122], [5.131, 2.734, 12.774], [9.838, 3.474, 7.517], [5.326, 2.309, 10.228], [8.956, 8.503, 7.535], [1.192, 0.084, 12.776], [0.843, 9.443, 13.858], [6.318, 2.129, 8.926], [4.578, 7.365, 7.916], [5.369, 8.294, 5.648], [9.338, 4.465, 5.168], [5.474, 6.123, 11.425], [8.583, 6.984, 5.257], [2.973, 9.179, 6.389], [1.517, 0.134, 10.084], [1.333, 9.26, 6.346], [5.412, 1.902, 7.563], [1.779, 9.384, 15.149], [9.041, 8.372, 5.914], [5.357, 7.744, 11.788], [1.845, 1.586, 6.245], [8.401, 9.279, 12.183], [5.596, 4.886, 7.289], [4.794, 1.646, 11.643], [6.423, 9.755, 9.22], [3.397, 1.702, 5.835], [0.386, 8.058, 13.077], [3.217, 5.222, 8.028], [0.969, 8.95, 7.903], [6.674, 5.241, 5.028], [6.505, 7.7, 24.546], [7.127, 4.087, 20.13], [10.461, 5.961, 24.919], [4.322, 5.929, 21.387], [8.184, 9.681, 19.649], [1.363, 2.512, 20.652], [2.403, 9.458, 24.966], [5.208, 9.449, 24.916], [2.721, 4.202, 23.142], [0.002, 4.213, 22.956], [4.23, 0.378, 19.23], [9.333, 2.472, 21.306], [2.403, 5.952, 24.96], [7.977, 0.703, 23.155], [6.503, 0.7, 24.542], [7.649, 9.454, 24.972], [0.331, 4.208, 20.878], [0.008, 0.704, 22.959], [9.173, 5.987, 21.297], [10.453, 2.465, 24.91], [2.727, 0.702, 23.151], [1.169, 6.023, 20.691], [5.258, 7.694, 22.957], [7.98, 7.707, 23.161], [8.237, 5.813, 19.515], [9.795, 9.526, 14.53], [4.309, 4.604, 19.008], [5.251, 4.199, 22.95], [2.397, 2.456, 24.961], [4.022, 9.38, 21.306], [5.332, 0.587, 20.792], [4.019, 7.754, 19.162], [2.924, 9.431, 19.392], [0.01, 7.718, 22.966], [7.39, 9.508, 17.709], [7.974, 4.208, 23.149], [3.841, 5.951, 23.433], [7.644, 2.454, 24.961], [9.092, 5.957, 23.445], [1.254, 4.206, 24.539], [2.793, 3.806, 16.07], [5.256, 0.696, 22.954], [2.293, 10.196, 17.593], [5.206, 5.945, 24.911], [5.219, 7.68, 20.845], [9.548, 0.708, 19.371], [0.167, 7.735, 20.741], [4.688, 6.192, 17.902], [5.202, 2.452, 24.908], [9.082, 7.78, 19.45], [9.355, 9.494, 21.355], [1.259, 7.707, 24.549], [1.254, 0.706, 24.544], [1.278, 8.068, 18.58], [3.843, 9.453, 23.438], [7.649, 5.95, 24.97], [9.087, 2.458, 23.436], [4.488, 2.423, 21.248], [10.459, 9.465, 24.93], [3.838, 2.453, 23.431], [7.115, 1.048, 20.034], [3.423, 5.605, 16.565], [3.127, 3.914, 14.138], [8.344, 2.488, 19.257], [1.343, 9.59, 20.666], [6.499, 4.201, 24.538], [0.268, 0.885, 20.925], [9.096, 9.457, 23.45], [2.728, 7.705, 23.154], [5.192, 4.21, 20.689], [0.724, 7.264, 16.043], [5.372, 7.831, 16.638], [9.82, 2.589, 15.714], [9.512, 1.42, 14.504], [8.948, 5.969, 17.466], [4.519, 2.875, 16.436], [6.8, 2.686, 17.876], [9.964, 4.386, 15.06], [9.024, 8.115, 13.655], [6.367, 5.213, 17.143], [1.49, 4.341, 11.458], [3.178, 1.452, 11.6], [5.571, 10.491, 15.759], [4.488, 5.316, 12.419], [9.58, 4.202, 19.307], [0.986, 4.828, 17.096], [8.788, 1.724, 11.807], [10.072, 9.715, 17.129], [10.237, 5.762, 16.279], [6.261, 3.583, 16.384], [6.364, 6.586, 19.575], [5.678, 4.423, 14.673], [6.549, 9.211, 20.72], [6.494, 9.128, 16.193], [9.306, 2.214, 17.383], [1.094, 8.985, 16.975], [9.1, 6.655, 14.648], [7.769, 3.124, 15.521], [1.153, 2.518, 15.899]]}, "structure_after_r2SCAN": {"cell_angstrom": [10.5, 10.5, 30.0], "elements": "O Si O O O O O O Si Si O O O Si O O O Si O O Si O O O Si Si O Si Si Si Si O O O O O O Si Si O Si O Si O O O O O Si Si O O O Si O O O Si O O Si O Si O O Si Si O O O O O Hf O O O Hf O O O O O O O O O Hf O Hf O O O O O O O Hf O O O O O Hf O Hf O O O Hf O Hf Hf Hf O O O Hf O Hf Hf O O O Hf Hf O Hf O Hf O O Hf O O O Hf O Hf Hf Hf O Hf O O W O O O O O W O Rb O O O O O Rb O W W O O O W O W O O O", "tags": "110000110001111101010001101100011000100010010101110001001001010101101000212111222211222212122122111221111212222212121111211221222122111112122111111111111111111111111111111", "positions_angstrom": [[0.274, 2.462, 10.043], [0.709, 1.275, 9.134], [7.84, 9.416, 5.496], [8.157, 5.403, 7.285], [1.144, 0.239, 5.742], [3.814, 4.537, 5.483], [7.38, 8.608, 9.899], [7.086, 0.736, 9.396], [5.002, 1.686, 6.018], [2.759, 5.348, 6.446], [5.724, 2.92, 5.272], [5.434, 0.152, 12.027], [4.968, 9.525, 9.848], [4.742, 9.257, 11.423], [9.348, 4.396, 12.25], [7.006, 5.569, 11.447], [7.448, 3.324, 8.793], [8.623, 5.36, 11.296], [1.737, 1.59, 7.864], [3.162, 9.367, 11.751], [8.158, 5.497, 5.657], [0.932, 2.723, 5.544], [3.029, 6.828, 5.864], [9.003, 5.164, 9.69], [8.634, 8.384, 10.888], [9.995, 9.21, 8.548], [9.955, 8.573, 10.017], [2.26, 0.213, 11.462], [6.322, 9.556, 6.062], [4.019, 7.942, 6.48], [8.679, 4.283, 8.335], [5.042, 5.786, 9.896], [8.944, 7.009, 11.746], [1.177, 5.092, 6.344], [6.14, 9.698, 7.68], [0.122, 8.522, 5.499], [7.633, 8.722, 14.709], [4.744, 5.787, 8.342], [5.435, 4.437, 5.726], [9.903, 0.354, 8.597], [4.93, 4.117, 13.516], [5.652, 0.36, 5.401], [0.051, 3.935, 6.122], [5.243, 2.705, 12.771], [9.838, 3.474, 7.517], [5.367, 2.335, 10.216], [8.956, 8.503, 7.535], [1.21, 0.327, 12.709], [0.871, 9.846, 13.934], [6.335, 2.124, 8.91], [4.578, 7.365, 7.916], [5.369, 8.294, 5.648], [9.338, 4.465, 5.168], [5.526, 6.161, 11.395], [8.583, 6.984, 5.257], [2.973, 9.179, 6.389], [1.558, 0.153, 10.045], [1.333, 9.26, 6.346], [5.412, 1.902, 7.563], [1.897, 9.912, 15.16], [9.041, 8.372, 5.914], [5.334, 7.767, 11.773], [1.845, 1.586, 6.245], [8.486, 9.32, 12.197], [5.596, 4.886, 7.289], [4.856, 1.661, 11.618], [6.434, 9.754, 9.219], [3.397, 1.702, 5.835], [0.536, 8.367, 13.224], [3.217, 5.222, 8.028], [0.969, 8.95, 7.903], [6.674, 5.241, 5.028], [7.242, 8.035, 24.458], [7.793, 4.435, 20.131], [11.198, 6.296, 24.831], [5.027, 6.27, 21.307], [8.904, 10.007, 19.5], [2.046, 2.866, 20.531], [3.14, 9.793, 24.878], [5.945, 9.784, 24.827], [3.459, 4.537, 23.054], [0.74, 4.548, 22.868], [4.91, 0.67, 19.095], [10.029, 2.818, 21.235], [3.141, 6.287, 24.872], [8.715, 1.038, 23.067], [7.241, 1.036, 24.454], [8.387, 9.789, 24.884], [1.005, 4.549, 20.785], [0.746, 1.039, 22.871], [9.894, 6.314, 21.223], [11.191, 2.8, 24.822], [3.465, 1.038, 23.063], [1.876, 6.347, 20.611], [5.996, 8.029, 22.869], [8.718, 8.042, 23.073], [8.89, 6.148, 19.458], [9.828, 9.821, 14.574], [4.926, 4.955, 18.911], [5.988, 4.534, 22.861], [3.135, 2.792, 24.873], [4.72, 9.728, 21.21], [6.01, 0.906, 20.667], [4.625, 8.061, 19.157], [3.573, 9.76, 19.296], [0.748, 8.054, 22.878], [7.85, 9.648, 17.678], [8.712, 4.544, 23.061], [4.579, 6.286, 23.344], [8.382, 2.789, 24.873], [9.83, 6.292, 23.357], [1.991, 4.541, 24.451], [3.339, 4.103, 16.299], [5.994, 1.031, 22.866], [2.705, 10.598, 17.606], [5.944, 6.28, 24.823], [5.919, 8.027, 20.75], [10.218, 1.094, 19.325], [0.857, 8.043, 20.666], [5.193, 6.565, 17.807], [5.94, 2.787, 24.82], [9.763, 8.078, 19.387], [10.043, 9.832, 21.243], [1.997, 8.042, 24.461], [1.992, 1.041, 24.456], [1.921, 8.348, 18.502], [4.581, 9.788, 23.35], [8.387, 6.285, 24.882], [9.825, 2.793, 23.348], [5.188, 2.749, 21.141], [11.197, 9.8, 24.842], [4.575, 2.788, 23.343], [7.75, 1.369, 19.82], [3.879, 5.987, 16.537], [3.55, 4.03, 14.368], [8.982, 2.844, 19.186], [2.033, 9.928, 20.593], [7.237, 4.536, 24.449], [0.963, 1.233, 20.837], [9.834, 9.792, 23.362], [3.466, 8.04, 23.066], [5.849, 4.557, 20.59], [1.121, 7.679, 16.006], [5.475, 8.441, 16.64], [10.385, 2.964, 15.706], [10.29, 1.773, 14.479], [9.411, 6.21, 17.394], [5.152, 3.308, 16.53], [7.464, 3.313, 17.805], [10.801, 4.747, 14.994], [9.202, 8.273, 13.697], [6.804, 5.753, 16.784], [1.538, 4.209, 11.632], [3.241, 1.514, 11.547], [6.26, 11.039, 15.765], [4.633, 5.303, 12.431], [10.227, 4.535, 19.232], [1.484, 5.292, 17.22], [8.841, 1.777, 11.938], [10.449, 9.937, 17.401], [10.769, 6.103, 16.252], [6.86, 4.04, 16.253], [7.008, 6.899, 19.458], [6.206, 4.418, 14.444], [7.257, 9.551, 20.592], [6.836, 9.497, 16.211], [9.768, 2.407, 17.288], [1.511, 9.371, 17.008], [9.387, 6.812, 14.664], [8.498, 3.691, 15.482], [1.669, 2.901, 16.185]]}, "run_times": ["melt and quench of 2 cells with the learned potential PET-MAD, 64 runs (171 atoms): 2,789 to 5,677 s each on 4 vCPUs (AMD EPYC, Intel Xeon).", "r²SCAN relaxation, 128 runs (171 atoms): 146 to 1,477 s each on 16 vCPUs (AMD EPYC, Intel Xeon).", "HSE06 single point, 4 runs (171 atoms): 483 to 1,180 s each on 16 vCPUs (AMD EPYC, Intel Xeon)."]}